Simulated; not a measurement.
{"formula": "Nb3MoS6", "space_group": "P6_322", "property": "band gap", "method": {"name": "HSE06, without phonons or spin–orbit coupling", "program": "dft", "known_error": "In our one test on a magnet of a 4d or 5d metal HSE06's gap was about 2 eV wider than the measured one, and in 44 magnetic insulators of 3d metals it missed by 0.7 eV on average."}, "notes": ["Whether the gap is direct is judged in the zone of the magnetic cell, which is twice as large as the crystal's primitive cell and folds its bands.", "An atomic sphere holds only a third to three quarters of a 4d or 5d ion's spin.", "The remaining notes are on the crystal's structure and ground state.", "r²SCAN can give a metal moments that are too large, or that the real one lacks, and can choose the wrong order."], "caution": "Some of these results are doubtful; see the notes after them.", "values": {"band_gap_eV": 0.1, "gap_type": "direct", "least_direct_gap_eV": 0.1, "sizes_of_the_largest_moments_within_atomic_spheres_μB": {"Mo": 0.67}}, "structure": {"cell": {"a": 5.798, "c": 12.294}, "sites": [["Nb", "2a", 0, 0, 0], ["Nb", "4f", "1/3", "2/3", 0.5029], ["Mo", "2c", "1/3", "2/3", 0.25], ["S", "12i", 0.0036, 0.335, 0.1275]], "relaxed_in": "r²SCAN", "starting_structure": "a guess, made by putting other elements into another crystal's structure, and relaxing or resizing it with learned potentials"}, "ground_state": {"method": "r²SCAN", "program": "dft", "energy_above_hull_meV_per_atom": 24, "band_gap_eV": 0.0, "magnetic_order": "antiferromagnetic"}, "notes_on_the_results": {"notes": ["HSE06 can hold up moments and open a false gap in a compound of a 4d or 5d metal that is really a metal, as many ruthenates and molybdates are.", "The remaining notes are on the crystal's structure and ground state.", "The ground state's bands, in r²SCAN, touch or overlap only slightly, and that functional can close a real gap."]}, "run_times": {"this_property": ["HSE06 single point with band energies, 4 runs (40 atoms, 16 k-points, spin-polarised): from 3.0 min (bands at 5 k-points) to 3.6 min (bands at 7 k-points) on 32 vCPUs (AMD EPYC), summing to 13 min.", "PBEsol+U single point, 5 runs (40 atoms, 4 k-points, spin-polarised): 13 to 18 s each on 4 vCPUs (AMD EPYC), summing to 78 s.", "PBEsol+U search for the lowest filling of the orbitals (40 atoms, 4 k-points, spin-polarised, light settings): 5.5 min on 4 vCPUs (AMD EPYC).", "Together these used 7.3 vCPU-hours."]}}